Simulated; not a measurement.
{"formula": "SrHoIO6", "space_group": "P-31c", "property": "effective masses", "method": {"name": "r²SCAN without spin–orbit coupling or phonons, as the bare bands' conductivity masses, averaged over each edge's carriers at 300 K", "program": "Our DFT code and BoltzTraP2 26.3.1"}, "notes": ["A carrier's mass is the harmonic mean over directions.", "The distance to the next band is the least at one k-point, among the states within 0.1 eV of the edge.", "Real 4f levels, which are left out, can lie within the gap, and then take the place of a band edge.", "The remaining notes are on the crystal's structure and ground state.", "Ho is calculated as trivalent, with its 4f electrons held in the core, so their moment and levels are left out. Its PAW file is pslibrary's, regenerated with an added f projector that was set by agreement with VASP.", "The gap in r²SCAN is usually too narrow, but the 4f levels that are left out, above all Pr's and Tb's, can really lie inside a wide gap, and make the real one narrower still.", "The ground state's values with spin–orbit coupling are our DFT code's without it, plus the changes that VASP finds in r²SCAN, since our DFT code can't add it with our PAW files that hold 4f electrons in the core."], "caution": "Some of these results are doubtful; see the notes after them.", "values": {"electron_mass_mₑ": 0.71, "electron_masses_by_direction_mₑ": {"in the ab plane": 0.64, "along c": 0.91}, "electron_density_of_states_mass_mₑ": 0.69, "effective_density_of_conduction_states_at_300_K_per_cm3": 1.4e+19, "conduction_bottom_at": "Γ", "distance_to_the_next_conduction_band_eV": 0.36, "hole_mass_mₑ": 5.7, "hole_masses_by_direction_mₑ": {"in the ab plane": 4.8, "along c": 9.8}, "hole_density_of_states_mass_mₑ": 8.7, "effective_density_of_valence_states_at_300_K_per_cm3": 6.5e+20, "valence_top_at": "M", "distance_to_the_next_valence_band_eV": 0.0}, "structure": {"cell": {"a": 5.584, "c": 10.147}, "sites": [["Sr", "2b", 0, 0, 0], ["Ho", "2c", "1/3", "2/3", 0.25], ["I", "2d", "2/3", "1/3", 0.25], ["O", "12i", 0.0485, 0.3962, 0.6446]], "relaxed_in": "r²SCAN", "starting_structure": "a calculated one from the Alexandria database"}, "ground_state": {"method": "r²SCAN", "program": "our DFT code", "energy_above_hull_meV_per_atom": 0, "magnetic_order_without_4f_moments": "none"}, "notes_on_the_results": {"on_the_method": {"known_error": "We have no test on bands as narrow as its holes', whose masses depend strongly on the functional, and whose real carriers often hop as small polarons."}}, "run_times": {"this_property": ["Our DFT code, r²SCAN single point with band energies (18 atoms, 48 k-points, bands at 35 k-points): 28 s on 4 vCPUs (Intel Xeon).", "Our DFT code, r²SCAN single point with band energies, 4 runs (18 atoms, 48 k-points): from 7 s (bands at 209 k-points) to 43 s (bands at 320 k-points) on 16 vCPUs, summing to 81 s.", "BoltzTraP2, band interpolation and Boltzmann transport (18 atoms, 8 bands, 306 irreducible k-points): 8 s on 4 vCPUs (Intel Xeon).", "Together these used 24 vCPU-minutes."]}}